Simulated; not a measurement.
{"formula": "ZrTi2Ta", "space_group": "P4/mmm", "property": "orbital make-up of the electronic states", "method": {"name": "r²SCAN, with Löwdin's projections of the states", "program": "our DFT code", "known_error": "In our tests on 61 crystals, our DFT code and VASP agreed within 0.05 eV on a centre and 1 point on a share nine times in ten, but another choice of orbitals often changes a share by 10 to 60% of itself, and typically moves a centre by 0.1 eV, or by 0.3 for an early metal's d and 0.7 for a metal's p."}, "notes": ["Our DFT code projects the states on free atoms' orbitals, made orthogonal by Löwdin's method, and our own script averages over energy, so counts and shares are approximate.", "A shell's centre is the mean energy of the middle 80% of its filled states, over all its element's atoms, and its marks are the means around their 10% and 90% points. Its count includes its share of the bonds, so a formally empty shell has one too.", "Energies are from the Fermi level, and states are counted down to −17 eV. A shell may have gaps between its marks, so its centre is a mean and needn't be a level. Weight in a distant band can pull a mark far out, and the centre too.", "Densities of states are of both spins, and are converged to about 5%, except beside narrow peaks and in dips. Those at the Fermi level are averaged over about 0.1 eV, so beside a steep edge they take in its tail.", "The rest of the states lies in shells that aren't named, such as most elements' outer s, or in no orbital, as between the atoms. Most metals' empty p shells aren't projected on, so their neighbours' counts and shares take in part of that weight.", "These states are calculated without spin–orbit coupling, which would split Ta 5d.", "The remaining notes are on the crystal's structure and ground state.", "r²SCAN can give a metal moments that are too large, or that the real one lacks, and can choose the wrong order."], "structure": {"cell": {"a": 3.375, "c": 6.761}, "sites": [["Zr", "1a", 0, 0, 0], ["Ti", "2h", 0.5, 0.5, 0.277], ["Ta", "1b", 0, 0, 0.5]], "relaxed_in": "r²SCAN", "starting_structure": "a calculated one from the Alexandria database"}, "values": {"filled_shells": {"Zr 4d": {"electrons_per_atom": 3.2, "centre_eV": -1.34, "lower_mark_eV": -2.8, "upper_mark_eV": -0.3}, "Ti 3d": {"electrons_per_atom": 2.9, "centre_eV": -1.17, "lower_mark_eV": -2.6, "upper_mark_eV": -0.3}, "Ta 5d": {"electrons_per_atom": 4.2, "centre_eV": -1.53, "lower_mark_eV": -2.9, "upper_mark_eV": -0.5}}, "states_at_the_fermi_level_per_eV_per_atom": 0.9, "mean_states_per_eV_per_atom_in_ranges_from_the_fermi_level": {"−1.5 to 0 eV": 1.45, "−0.3 to 0 eV": 1.02, "0 to 0.3 eV": 0.92, "0 to 1.5 eV": 1.02}, "shares_at_the_fermi_level_percent": {"Ti 3d": 45, "Zr 4d": 22, "Ta 5d": 12, "the rest": 22}, "states_at_the_fermi_level_per_eV_per_atom_of_its_element": {"Zr 4d": 0.79, "Ti 3d": 0.81, "Ta 5d": 0.42}}, "ground_state": {"method": "r²SCAN", "program": "our DFT code", "energy_above_hull_meV_per_atom": 57, "magnetic_order": "antiferromagnetic"}, "notes_on_the_results": {"notes": ["Within 1.5 eV of the Fermi level the density of states, per eV and atom and averaged over about 0.1 eV, is highest (1.98) at −0.90 eV. It stays above half of that from −1.28 to −0.12 eV. Within 1.5 eV of the Fermi level it is lowest (0.57) at the upper end of that range."]}, "run_times": {"this_property": ["Our DFT code, r²SCAN single point with density of states (8 atoms, 384 k-points, 1,960-point k-mesh for the density of states, spin-polarised): 23 s on 16 vCPUs (AMD EPYC)."]}}